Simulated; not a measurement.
{"formula": "Zn3Sn2O7", "space_group": "Cmc2_1", "property": "surface energy and band edges", "of": {"face": "(2 0 1)", "terminations": ["Zn, with O at 0.34 Å, O at 0.60 Å and Zn at 0.84 Å beneath it as cut", "Zn, with O at 0.24 Å, 2 O at 0.58 Å and Sn at 1.10 Å beneath it as cut"]}, "method": {"name": "r²SCAN on a slab", "program": "dft"}, "notes": ["The cut isn't flat, but goes round some atoms.", "The slab's two sides differ, so its energy and stress are their means, and any pair of numbers is in the order of the terminations.", "The slab is bare and stoichiometric. A learned potential (PET-OMat) chose its cut.", "The values leave out spin–orbit coupling.", "The remaining notes are on the crystal's structure and ground state.", "The gap of an oxide of Zn, Cd, In or tetravalent Sn in r²SCAN is often half the real one."], "caution": "Some of these results are doubtful; see the notes after them.", "values": {"mean_surface_energy_J_per_m2": null, "ionisation_energy_eV": null, "electron_affinity_eV": null}, "structure": {"cell": {"a": 18.785, "b": 5.327, "c": 5.312}, "sites": [["Zn", "4a", 0, 0.2465, 0], ["Zn", "8b", 0.2045, 0.2764, 0.0667], ["Sn", "8b", 0.1038, 0.2473, 0.5294], ["O", "4a", 0, 0.1204, 0.6242], ["O", "8b", 0.0745, 0.4185, 0.2014], ["O", "8b", 0.1358, 0.0826, 0.8558], ["O", "8b", 0.2056, 0.3692, 0.4386]], "relaxed_in": "r²SCAN", "starting_structure": "a calculated one from the Alexandria database", "slab": {"atoms": 120, "thickness_A": 23.1, "surface_cell": {"a": 5.33, "b": 11.11, "gamma": 76.1}}}, "ground_state": {"method": "r²SCAN", "program": "dft", "energy_above_hull_meV_per_atom": 55, "magnetic_order": "none"}, "notes_on_the_results": {"notes": ["As cut, the slab has an electric field inside, from a polar cut or from charge that passes between its sides, and it wasn't relaxed. Another termination of this face needn't have one. Such a field tilts a slab's levels, and makes its energy depend on its thickness. So its figures are unreliable, and none is given as a value.", "The cut breaks 10.4 Sn–O (2.03 to 2.12 Å) and 5.2 Zn–O (2.04 to 2.11 Å) bonds per nm², besides 13.9 Zn–O (2.65 to 2.80 Å) contacts, for the two new faces together."], "on_the_method": {"known_error": "None applies, since it gives no value."}}, "run_times": {"this_property": ["The learned potential PET-OMat, first guess at the structure, which DFT may not use (24 atoms): 8 s on 4 vCPUs (Intel Xeon).", "The learned potential PET-OMat, screening and relaxations of candidate slabs, 4 runs (at most 128 atoms): from 92 s (1 face) to 9.8 min (14 faces) on 16 vCPUs, summing to 17 min.", "r²SCAN relaxation in a fixed cell, 4 runs (cell with vacuum): from 21 s (48 atoms, 16 k-points, 4 steps) to 2.2 min (72 atoms, 16 k-points, 5 steps) on 16 vCPUs, summing to 3.6 min.", "r²SCAN single point, 8 runs: from 16 s (24 atoms, 48 k-points) to 7.0 min (24 atoms, 825 k-points) on 4 vCPUs, summing to 11 min.", "r²SCAN single point, 8 runs: from 41 s (72 atoms, 16 k-points, cell with vacuum) to 14 min (120 atoms, 55 k-points, cell with vacuum) on 16 vCPUs (Intel Xeon), summing to 25 min.", "r²SCAN single point with band energies, 2 runs (72 atoms, cell with vacuum): 50 s (16 k-points, bands at 28 k-points) and 1.8 min (12 k-points, bands at 18 k-points) on 16 vCPUs.", "r²SCAN single point with band energies, 2 runs (24 atoms, bands at 1 k-point): 19 s (32 k-points) and 26 s (36 k-points) on 4 vCPUs (Intel Xeon).", "HSE06 single point with band energies (24 atoms, 36 k-points, bands at 2 k-points): 47 s on 16 vCPUs (Intel Xeon).", "HSE06 single point, 2 runs (48 atoms, cell with vacuum): 58 s (9 k-points) and 3.4 min (6 k-points) on 16 vCPUs.", "Together these used 15 vCPU-hours.", "These runs were for 4 cuts of its faces together."]}}